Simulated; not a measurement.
{"series": "Ions by the loss of OMe2 from MCl3(OMe2), in the gas", "what_changes": "the central atom, M", "about": "These values are gathered from the members' own records, and the series may have further members that aren't given here. A pair of members is compared in the methods that have both. The methods disagree on it if two put it in opposite orders, each by more than any stated margin, and it's otherwise too close to tell if one is within that margin. Signs are counted likewise. A percentage is null where the mean size is within the margin. Agreement between methods doesn't show that they're right.", "quantities": [{"quantity": "the threshold at 0 K of dissociative ionisation, in eV", "methods_and_checks": ["A threshold is the least energy that an electron has to bring for the parts at rest, with no barrier or resonance calculated, and a negative one means that the step gives out energy. Single points in PySCF, in a triple-zeta basis with diffuse functions (quadruple zeta for CCSD(T)), on ωB97X-D3(BJ) structures, with a shared spin–orbit shift and, unless the value is vertical, zero-point energy. A member may never have been made. Each ion has the lowest form that any start reached. Other isomers weren't searched for, and may lie lower. The check that follows covers only the members that are marked as within it. On 16 measured thresholds of dissociative ionisation (of halomethanes, three hydrides and three carbonyls), ωB97M-V is off by a mean of 0.25 eV (2.1%), which passes the limit of 3% that was set beforehand, as do its trends."], "members": [{"member": "e⁻ + ScCl3(OMe2) → ScCl3⁺ + Me2O + 2 e⁻", "ωB97M-V": 12.43, "PBE0-D3(BJ)": 12.18, "r²SCAN-D4": 12.12, "B2GP-PLYP-D3(BJ)": 12.54, "CCSD(T)": 12.72}, {"member": "e⁻ + YCl3(OMe2) → YCl3⁺ + Me2O + 2 e⁻", "ωB97M-V": 12.03, "PBE0-D3(BJ)": 11.77, "r²SCAN-D4": 11.71, "B2GP-PLYP-D3(BJ)": 12.12, "CCSD(T)": 12.21}, {"member": "e⁻ + LaCl3(OMe2) → LaCl3⁺ + Me2O + 2 e⁻", "ωB97M-V": 11.33, "PBE0-D3(BJ)": 11.1, "r²SCAN-D4": 11.02, "B2GP-PLYP-D3(BJ)": 11.42, "CCSD(T)": 11.44}, {"member": "e⁻ + BCl3(OMe2) → BCl3⁺ + Me2O + 2 e⁻", "ωB97M-V": 11.96, "PBE0-D3(BJ)": 11.71, "r²SCAN-D4": 11.6, "B2GP-PLYP-D3(BJ)": 11.92, "CCSD(T)": 12.12}, {"member": "e⁻ + InCl3(OMe2) → InCl3⁺ + Me2O + 2 e⁻", "ωB97M-V": 12.06, "PBE0-D3(BJ)": 11.79, "r²SCAN-D4": 11.8, "B2GP-PLYP-D3(BJ)": 12.08, "CCSD(T)": 12.2}], "agreement": {"margin": 0.05, "all methods": {"on_each_member's_sign": {"agree": 5, "disagree": 0}, "on_each_pair's_order": {"agree": 9, "disagree": 0, "too_close_to_tell": 1}}, "PBE0-D3(BJ) against ωB97M-V": {"on_each_member's_sign": {"agree": 5, "disagree": 0}, "on_each_pair's_order": {"agree": 9, "disagree": 0, "too_close_to_tell": 1}, "mean_difference": -0.252, "mean_absolute_difference_as_percent_of_the_mean_size": 2.1, "mean_absolute_difference_in_changes_between_members_as_percent_of_their_mean_size": 3.9}, "r²SCAN-D4 against ωB97M-V": {"on_each_member's_sign": {"agree": 5, "disagree": 0}, "on_each_pair's_order": {"agree": 9, "disagree": 0, "too_close_to_tell": 1}, "mean_difference": -0.312, "mean_absolute_difference_as_percent_of_the_mean_size": 2.6, "mean_absolute_difference_in_changes_between_members_as_percent_of_their_mean_size": 9.1}, "B2GP-PLYP-D3(BJ) against ωB97M-V": {"on_each_member's_sign": {"agree": 5, "disagree": 0}, "on_each_pair's_order": {"agree": 9, "disagree": 0, "too_close_to_tell": 1}, "mean_difference": 0.054, "mean_absolute_difference_as_percent_of_the_mean_size": 0.6, "mean_absolute_difference_in_changes_between_members_as_percent_of_their_mean_size": 16.1}, "CCSD(T) against ωB97M-V": {"on_each_member's_sign": {"agree": 5, "disagree": 0}, "on_each_pair's_order": {"agree": 9, "disagree": 0, "too_close_to_tell": 1}, "mean_difference": 0.176, "mean_absolute_difference_as_percent_of_the_mean_size": 1.5, "mean_absolute_difference_in_changes_between_members_as_percent_of_their_mean_size": 17.4}}}, {"quantity": "the threshold at 0 K of dissociative attachment, with the electron on what remains, in eV", "methods_and_checks": ["A threshold is the least energy that an electron has to bring for the parts at rest, with no barrier or resonance calculated, and a negative one means that the step gives out energy. Single points in PySCF, in a triple-zeta basis with diffuse functions (quadruple zeta for CCSD(T)), on ωB97X-D3(BJ) structures, with a shared spin–orbit shift and, unless the value is vertical, zero-point energy. A member may never have been made. Each ion has the lowest form that any start reached. Other isomers weren't searched for, and may lie lower. Thresholds of attachment aren't checked against measurements."], "members": [{"member": "e⁻ + ScCl3(OMe2) → ScCl3⁻ + Me2O", "ωB97M-V": -0.43, "PBE0-D3(BJ)": -0.41, "r²SCAN-D4": -0.37, "B2GP-PLYP-D3(BJ)": -0.19, "CCSD(T)": -0.09}, {"member": "e⁻ + YCl3(OMe2) → YCl3⁻ + Me2O", "ωB97M-V": -0.02, "PBE0-D3(BJ)": -0.17, "r²SCAN-D4": -0.2, "B2GP-PLYP-D3(BJ)": 0.0, "CCSD(T)": -0.06}, {"member": "e⁻ + LaCl3(OMe2) → LaCl3⁻ + Me2O", "ωB97M-V": -0.14, "PBE0-D3(BJ)": -0.3, "r²SCAN-D4": -0.34, "B2GP-PLYP-D3(BJ)": -0.16, "CCSD(T)": -0.25}, {"member": "e⁻ + BCl3(OMe2) → BCl3⁻ + Me2O", "ωB97M-V": 0.14, "PBE0-D3(BJ)": -0.11, "r²SCAN-D4": -0.2, "B2GP-PLYP-D3(BJ)": 0.05, "CCSD(T)": 0.08}, {"member": "e⁻ + InCl3(OMe2) → InCl3⁻ + Me2O", "ωB97M-V": -1.38, "PBE0-D3(BJ)": -1.48, "r²SCAN-D4": -1.51, "B2GP-PLYP-D3(BJ)": -1.34, "CCSD(T)": -1.32}], "agreement": {"margin": 0.05, "all methods": {"on_each_member's_sign": {"agree": 3, "disagree": 1, "too_close_to_tell": 1}, "on_each_pair's_order": {"agree": 7, "disagree": 1, "too_close_to_tell": 2}}, "PBE0-D3(BJ) against ωB97M-V": {"on_each_member's_sign": {"agree": 3, "disagree": 1, "too_close_to_tell": 1}, "on_each_pair's_order": {"agree": 10, "disagree": 0}, "mean_difference": -0.128, "mean_absolute_difference_as_percent_of_the_mean_size": 32.2, "mean_absolute_difference_in_changes_between_members_as_percent_of_their_mean_size": 17.4}, "r²SCAN-D4 against ωB97M-V": {"on_each_member's_sign": {"agree": 3, "disagree": 1, "too_close_to_tell": 1}, "on_each_pair's_order": {"agree": 8, "disagree": 0, "too_close_to_tell": 2}, "mean_difference": -0.158, "mean_absolute_difference_as_percent_of_the_mean_size": 43.1, "mean_absolute_difference_in_changes_between_members_as_percent_of_their_mean_size": 25.2}, "B2GP-PLYP-D3(BJ) against ωB97M-V": {"on_each_member's_sign": {"agree": 3, "disagree": 0, "too_close_to_tell": 2}, "on_each_pair's_order": {"agree": 8, "disagree": 0, "too_close_to_tell": 2}, "mean_difference": 0.038, "mean_absolute_difference_as_percent_of_the_mean_size": 19.4, "mean_absolute_difference_in_changes_between_members_as_percent_of_their_mean_size": 20.9}, "CCSD(T) against ωB97M-V": {"on_each_member's_sign": {"agree": 4, "disagree": 0, "too_close_to_tell": 1}, "on_each_pair's_order": {"agree": 8, "disagree": 1, "too_close_to_tell": 1}, "mean_difference": 0.038, "mean_absolute_difference_as_percent_of_the_mean_size": 28.9, "mean_absolute_difference_in_changes_between_members_as_percent_of_their_mean_size": 29.6}}}]}